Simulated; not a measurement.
{"formula": "CsBaZnF6", "space_group": "Imma", "property": "relaxed structure and formation energy", "method": {"name": "r²SCAN", "program": "dft", "known_error": "On oxides and halides in our tests, it missed measured formation enthalpies by 0.07 eV per atom and volumes by 1% on average. Its competing phases and elements may have used any of our builds. Put on one zero, their energies agreed within 0.13 meV per atom in nine of ten, but about one magnetic run in fifty ended in another state."}, "notes": ["A learned potential took the relaxation's first steps, and DFT finished it. No distortion of lower symmetry was looked for, except any that an order of spins or orbitals brings, so the crystal may be unstable against one.", "The hull is built from a list of measured and predicted phases of these elements, in the same method. Most of those were relaxed by a learned potential and then loosely by DFT, which in a few left the potential's cell as it was.", "A label such as F1 counts that element's sites, in the structure's order.", "The formation energy is relative to bcc Cs, bcc Ba, hcp Zn and F₂ molecules.", "Our list of phases has no other structure of this formula, so none was compared.", "By the formula's charges, its anions' p bands have holes, which r²SCAN tends to spread too far. A real crystal would probably trap those, on single anions or between two, and so have a wider gap.", "r²SCAN can choose the wrong magnetic order, or give one to a crystal that really has none."], "structure": {"cell": {"a": 7.896, "b": 8.343, "c": 10.281}, "sites": [["Cs", "4e", 0, 0.25, 0.5906], ["Ba", "4a", 0, 0, 0], ["Zn", "4c", 0.25, 0.25, 0.25], ["F", "4e", 0, 0.25, 0.1783], ["F", "4e", 0, 0.25, 0.8658], ["F", "16j", 0.2087, 0.0905, 0.3745]], "relaxed_in": "r²SCAN", "before_relaxation": {"source": "a calculated one from the Alexandria database", "space_group": "Imma", "cell": {"a": 8.053, "b": 8.486, "c": 10.435}, "sites": [["Cs", "4e", 0, 0.25, 0.5888], ["Ba", "4a", 0, 0, 0], ["Zn", "4c", 0.25, 0.25, 0.25], ["F", "4e", 0, 0.25, 0.1808], ["F", "4e", 0, 0.25, 0.8658], ["F", "16j", 0.2126, 0.0882, 0.3776]]}}, "values": {"formation_energy_eV_per_atom": -2.951, "energy_above_hull_meV_per_atom": 31, "cohesive_energy_eV_per_atom": 4.0, "band_gap_eV": 0.41, "gap_is_direct": true, "least_direct_gap_eV": 0.41, "density_g_per_cm3": 4.41, "volume_Å3_per_atom": 18.81, "magnetic_order": "antiferromagnetic", "kind_of_order_is_decided_in_this_method": true, "net_moment_μB_per_formula_unit": 0.0, "dimensions_of_bonding": 3, "is_polar": false, "nearest_neighbours_Å": {"Zn–F": 1.87, "Ba–F": 2.5, "Cs–F": 2.83}, "neighbours": {"Cs": "9 F (1 at 2.83, 4 at 3.07 and 4 at 3.30 Å)", "Ba": "8 F (2 at 2.50, 4 at 2.74 and 2 at 2.78 Å) [distorted BaF₈ hexagonal bipyramid]", "Zn": "6 F (4 at 1.87 and 2 at 2.11 Å) [ZnF₆ octahedron, uneven bonds, angles 86 to 94°]", "F1": "2 Zn at 2.11 Å (139° apart) and 2 Ba at 2.78 Å", "F2": "2 Ba at 2.50 Å (113° apart) and 1 Cs at 2.83 Å", "F3": "1 Zn at 1.87 Å, 1 Ba at 2.74 Å and 2 Cs at 3.07 and 3.30 Å"}, "shortest_distances_of_other_pairs_Å": {"Ba–Zn": 3.85, "Zn–Zn": 3.95}, "lowest_mixture_of_other_formulas": [{"formula": "CsZn2F6", "space_group": "Fd-3m", "share_of_atoms": 0.4, "formation_energy_eV_per_atom": -2.483, "structure_is_by_analogy": true}, {"formula": "BaF2", "space_group": "Fm-3m", "share_of_atoms": 0.333, "formation_energy_eV_per_atom": -4.183, "structure_is_from": "the Materials Project"}, {"formula": "Cs2ZnF5", "space_group": "P4/mmm", "share_of_atoms": 0.178, "formation_energy_eV_per_atom": -2.551, "structure_is_from": "Alexandria"}, {"formula": "CsF3", "space_group": "R-3m", "share_of_atoms": 0.089, "formation_energy_eV_per_atom": -1.58, "structure_is_from": "our own calculations"}], "energy_above_that_mixture_meV_per_atom": 31}, "notes_on_the_results": {"notes": ["Through its 8 F, Ba shares edges with 2 Ba and 4 Zn. Through its 6 F, Zn shares edges with 4 Ba, and corners with 2 Zn (Zn–F–Zn 139°). That count leaves out Cs.", "The band gap is direct, at the zone-boundary point k = (0.5, 0, 0.5). The valence bands are as high at the zone-boundary point k = (0, 0, 1), to within 0.01 eV. Here k is in the reciprocal axes of the conventional cell."]}, "run_times": {"relaxation_and_ground_state": ["The learned potential PET-MAD, first guess at the structure, which DFT may not use (18 atoms): 6 s on 4 vCPUs (AMD EPYC).", "r²SCAN single point, 5 runs (18 atoms): from 18 s (45 k-points, light settings) to 23 s (3×3×3 k-mesh, spin-polarised) on 4 vCPUs (Intel Xeon), summing to 98 s.", "r²SCAN single point, 9 runs (spin-polarised): from 6 s (18 atoms, 45 k-points, light settings) to 32 s (36 atoms, 32 k-points, light settings) on 16 vCPUs (Intel Xeon), summing to 2.2 min.", "r²SCAN relaxation (18 atoms, 5×5×5 k-mesh, spin-polarised, 5 steps): 23 s on 16 vCPUs (Intel Xeon).", "r²SCAN single point with band energies, 2 runs (18 atoms, 5×5×5 k-mesh, spin-polarised): 33 s (bands at 137 k-points) and 34 s (bands at 56 k-points) on 16 vCPUs.", "Together these used 67 vCPU-minutes."]}}